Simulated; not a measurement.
{"formula": "CrTa2O6", "space_group": "P4_2/mnm", "property": "surface energy and band edges", "of": {"face": "(0 0 1)", "termination": "half a plane of CrO2, with TaO2 at 1.50 Å beneath it as cut"}, "method": {"name": "r²SCAN on a slab, with HSE06 for the band edges that are marked so", "program": "dft", "known_error": "Magnets with a gap are untested, and on ten faces of other crystals ionisation energies were on average 0.8 eV too low in r²SCAN and 0.4 eV off in HSE06, and up to 1.7 and 1.1 too low."}, "notes": ["The slab was started in the crystal's magnetic order, and no other was tried at the face.", "The band edges given are the crystal's own.", "The surface stress is rough: in our test on one face of a metal, it went from 0.8 to 1.9 N/m with the mesh and the thickness.", "The moments are sizes, for each element's outermost atoms, however deep those lie. Each is within a sphere whose radius is about 0.4 of its atom's shortest bond, so a change in that bond at the face changes the value by that alone.", "The cut leaves half of one plane on each side, and a face that ends in a whole plane can have very different values.", "The cut breaks 13.5 Cr–O (1.97 to 2.01 Å) and 9.0 Ta–O (2.00 Å) bonds per nm², for the two new faces together.", "The slab's atoms weren't shaken in DFT, so any distortion that orders the orbitals at the face may have been missed. In our tests with a U on six faces whose ions have a choice of orbitals, shaking lowered two surface energies, by 12 and 23%.", "The slab is bare and stoichiometric. A learned potential (PET-OMat) chose its cut and starting positions, from which r²SCAN relaxed it, with its middle held. A reconstruction may have been missed.", "The values leave out spin–orbit coupling.", "The remaining notes are on the crystal's structure and ground state.", "r²SCAN can choose the wrong magnetic order, or give one to a crystal that really has none.", "r²SCAN puts the magnetic metals Cr, Fe and Co too low in energy beside many of their compounds, so this crystal's energy above the hull may be too high."], "caution": "Some of these results are doubtful; see the notes after them.", "structure": {"cell": {"a": 4.711, "c": 9.044}, "sites": [["Cr", "2a", 0, 0, 0], ["Ta", "4e", 0, 0, 0.3376], ["O", "4f", 0.2964, 0.2964, 0], ["O", "8j", 0.3003, 0.3003, 0.3331]], "relaxed_in": "r²SCAN", "starting_structure": "a calculated one from the Materials Project", "slab": {"atoms": 108, "thickness_A": 27.1, "surface_cell": {"a": 4.71, "b": 9.42, "gamma": 90.0}}}, "values": {"surface_energy_J_per_m2": 1.54, "ionisation_energy_eV": 4.42, "electron_affinity_eV": 4.16, "ionisation_energy_hse06_eV": 4.93, "electron_affinity_hse06_eV": 3.95, "work_function_eV": 4.16, "gap_at_face_eV": 0.0, "tensile_surface_stress_averaged_over_directions_N_per_m": -1.6, "outer_atoms_move_out_from_slab_middle_A": {"O": {"least": 0.02, "greatest": 0.27}, "Cr": 0.49}, "moment_within_spheres_of_topmost_atoms_μB": {"Cr": 3.21}, "their_moment_within_spheres_in_the_crystal_μB": {"Cr": 2.47}}, "ground_state": {"method": "r²SCAN", "program": "dft", "energy_above_hull_meV_per_atom": 16, "magnetic_order": "antiferromagnetic"}, "notes_on_the_results": {"notes": ["Relaxing forms new Cr–O bonds of 1.99 Å in place of severed ones.", "It moves Cr atoms by up to 1.9 Å, so the values are of a face that has rearranged, and may no longer end as it was cut.", "The slab has next to no gap. That may be because its faces have states of their own, but also because its d or f electrons have filled other orbitals than in the crystal, so all its values are doubtful.", "HSE06 was run on a mesh that is coarse for a slab with no gap, so its band edges are less sure.", "The surface stress isn't converged with thickness: a thinner slab gives -0.8 N/m.", "In r²SCAN+U (U = 1 eV on Cr) the crystal has a gap of 0.40 eV. Here it's relaxed and cut without the U, which our slabs keep only for closed shells, or for magnets with a clear gap. The slab's d or f electrons may still have settled in other orbitals than the crystal's, which isn't checked directly.", "The remaining notes are on the crystal's structure and ground state.", "The crystal's relaxation began in space group P2_1/c with 18 atoms in the primitive cell, and ended within 0.03 Å of the higher symmetry of space group P4_2/mnm.", "Against the structure on which the magnetic orders were first compared, the lowest one's relaxation strains the crystal by up to 1.3% and shifts atoms by up to 0.04 Å.", "Without a U, the gap in r²SCAN of a compound with moments on an open d shell can be several times too narrow."]}, "run_times": {"this_property": ["The learned potential PET-OMat, first guess at the structure, which DFT may not use (36 atoms): 12 s on 4 vCPUs (AMD EPYC).", "The learned potential PET-OMat, screening and relaxations of candidate slabs, 4 runs: from 81 s (at most 96 atoms, 1 face) to 11 min (at most 200 atoms, 8 faces) on 16 vCPUs (AMD EPYC), summing to 17 min.", "r²SCAN relaxation in a fixed cell, 7 runs (spin-polarised, cell with vacuum): from 2.6 min (72 atoms, 15 k-points, 11 steps) to 20 min (108 atoms, 32 k-points, 10 steps) on 16 vCPUs (AMD EPYC), summing to 63 min.", "r²SCAN single point, 10 runs (spin-polarised): from 31 s (36 atoms, 96 k-points) to 10 min (216 atoms, 12 k-points, cell with vacuum) on 16 vCPUs (AMD EPYC), summing to 32 min.", "r²SCAN single point (108 atoms, 72 k-points, spin-polarised, cell with vacuum): 7.2 min on 32 vCPUs (AMD EPYC).", "r²SCAN single point with band energies, 4 runs (spin-polarised): from 13 s (36 atoms, 45 k-points, bands at 1 k-point) to 19 min (216 atoms, 12 k-points, bands at 12 k-points, cell with vacuum) on 16 vCPUs (AMD EPYC), summing to 25 min.", "r²SCAN single point with band energies (108 atoms, 72 k-points, bands at 22 k-points, spin-polarised, cell with vacuum): 11 min on 32 vCPUs (AMD EPYC).", "HSE06 single point with band energies (36 atoms, 45 k-points, bands at 11 k-points, spin-polarised): 90 s on 32 vCPUs (AMD EPYC).", "PBEsol+U single point (36 atoms, 12 k-points, spin-polarised): 12 s on 4 vCPUs (AMD EPYC).", "HSE06 single point, 3 runs (spin-polarised): from 66 s (36 atoms, 45 k-points) to 19 min (72 atoms, 15 k-points, cell with vacuum) on 16 vCPUs (AMD EPYC), summing to 28 min.", "Together these used 54 vCPU-hours.", "These runs were for 3 cuts of its faces together."]}}